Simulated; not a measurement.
{"formula": "ZnMn2SnO6", "space_group": "R3", "property": "a calculation that gave no result", "of": {"calculation": "a switching path"}, "method": {"name": "a switching path, for the crystal as relaxed in r²SCAN+U (U = 1.7 eV on Mn)", "program": "The DFT code for the ground state"}, "notes": ["The remaining notes are on the crystal's structure and ground state.", "In our tests on oxides, the gap in r²SCAN with a U missed measured ones by 0.5 eV on average, and was about as often too wide as too narrow.", "r²SCAN+U can choose the wrong magnetic order, or give one to a crystal that really has none."], "structure": {"cell": {"a": 5.172, "c": 14.081}, "sites": [["Zn", "3a", 0, 0, 0], ["Mn", "3a", 0, 0, 0.2112], ["Mn", "3a", 0, 0, 0.7251], ["Sn", "3a", 0, 0, 0.5186], ["O", "9b", 0.0356, 0.6971, 0.2818], ["O", "9b", 0.0405, 0.376, 0.7905]], "relaxed_in": "r²SCAN+U (U = 1.7 eV on Mn)", "starting_structure": "a calculated one from the Alexandria database"}, "ground_state": {"method": "r²SCAN+U", "program": "dft", "energy_above_hull_meV_per_atom": 88, "magnetic_order": "ferromagnetic"}, "notes_on_the_results": {"notes": ["The polarisation would be the change from a reference, a non-polar structure halfway to the reversed crystal, and each one that DFT was given couldn't be relaxed, or changed too far as it relaxed. The search found only far references, which take a large shear, or a shift of over 1.2 Å for some atom or 0.56 Å as a root mean square. A real crystal may well not switch by so long a route. Of three far references that were found, DFT was given only the nearest two."]}, "run_times": {"this_calculation": ["The learned potential PET-OMat, screening of polarisation-switching paths (10 atoms, 3 paths): 23 s on 4 vCPUs (AMD EPYC).", "r²SCAN+U relaxation, 4 runs (10 atoms, spin-polarised): from 13 s (200 k-points, 2 steps) to 61 s (210 k-points, 23 steps) on 16 vCPUs (AMD EPYC), summing to 2.4 min.", "r²SCAN+U single point, 2 runs (10 atoms, 360 k-points, spin-polarised): 16 to 17 s each on 16 vCPUs (AMD EPYC).", "Together these used 48 vCPU-minutes."]}}